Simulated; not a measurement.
{"formula": "La2MgCrO6", "space_group": "C2/m", "property": "altermagnetism and spin splitting", "method": {"name": "r²SCAN+U (U = 1 eV on Cr)", "program": "dft", "known_error": "Its classing of a given order agreed with a second analysis for all 137 antiferromagnets in our tests, so it is as sure as the calculated order and structure."}, "notes": ["The remaining notes are on the crystal's structure and ground state.", "r²SCAN+U can choose the wrong magnetic order, or give one to a crystal that really has none."], "structure": {"cell": {"a": 9.568, "b": 5.434, "c": 5.515, "beta": 124.71}, "sites": [["La", "4i", 0.2502, 0, 0.7461], ["Mg", "2a", 0, 0, 0], ["Cr", "2d", 0, 0.5, 0.5], ["O", "4i", 0.2559, 0, 0.1812], ["O", "8j", 0.0397, 0.2575, 0.301]], "relaxed_in": "r²SCAN+U (U = 1 eV on Cr)", "starting_structure": "a calculated one from the Alexandria database"}, "values": {"is_altermagnet": false, "largest_spin_moment_within_a_sphere_μB": 1.65}, "ground_state": {"method": "r²SCAN+U", "program": "dft", "energy_above_hull_meV_per_atom": 0, "magnetic_order": "antiferromagnetic"}, "notes_on_the_results": {"notes": ["In the calculated order, spins are parallel out to 5.43 Å, and opposed in 2/3 of the Cr–Cr pairs at 5.51 Å and in all at 5.53 Å. The real crystal's pattern can be another.", "It isn't an altermagnet, since a translation takes one spin's atoms to the other's, which makes the two spins' bands the same at every k-point. None of the orders that were searched is one.", "The remaining notes are on the crystal's structure and ground state.", "In our tests on oxides of tetravalent or pentavalent Cr, so narrow a gap in r²SCAN with a U was typically a quarter of HSE06's. So it may be several times too narrow, though the only one that we could set against measurement was too wide."]}}